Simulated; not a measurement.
{"reaction": "[Ag(NH₃)₂]⁺ + NH₃ ⇌ [Ag(NH₃)₃]⁺", "what": "Binding of NH₃, to give Ag(I) with 3 × ammonia, at a net charge of +1", "ligand": {"name": "ammonia", "as_a_neutral_molecule": "NH₃", "SMILES_without_its_movable_protons,_and_with_its_donors_numbered": "[NH3:1]"}, "about": "An equilibrium in water at 25 °C and infinite dilution, of the sort that decides what wet etches, cleans and polishes dissolve and keep in solution. A complex here has one central atom, and is given in its lowest form found, with whatever number of bound waters that has. Ions and ligands are crossed to fill series, so many of these species would really precipitate, polymerise or react further, or form too slowly to be seen, and none of that is considered.", "series": ["Binding of NH₃, to give M(I) with 3 × ammonia, at a net charge of +1", "Binding of L, with a charge of 0, to give Ag(I) with 3 × L, at a net charge of +1", "Binding of NH₃, to give Ag(I) with n × ammonia, at a net charge of +1"], "method": {"solvent": "There are two models of the water, both inside a continuum. The fuller one gives each solute 12 explicit outer waters, beyond any that are bound to its centre. The other has no outer waters. The continuum has no hydrogen bonds, and hydrates small or highly charged ions too weakly, so without outer waters a reaction that neutralises charge is often too favourable by many powers of ten.", "structures": "The learned potential OrbMol-v2, with a cheap continuum and corrections from DFT, searched the number of bound waters, the donors, the protons' places, the shape and the conformation. The lowest forms were then relaxed in B3LYP-D4 by PySCF, in C-PCM water with SMD's radii, with def2-SVP on H to F, def2-TZVP on heavier atoms (less the main groups' f functions), and diffuse functions on N, chalcogens and halogens. They were ranked by their free energy in ωB97M-V, the main method, less 8 kJ/mol for each bound water, which is our estimate of its gain from outer waters. The lowest was given outer waters, as were any close second and any likely form with one or two more bound waters, which may last only among outer ones. The lowest of those was then taken, by that method and the potential's vibrations, or by DFT's own where those were in doubt. It's used in every method. The model with no outer waters uses the form from which that cluster was begun, which needn't be its own lowest. Except under its clusters, a species is described below as it is with no outer waters.", "outer_waters": "The learned potential searched about 250 arrangements of the outer waters on that form, and B3LYP-D4 relaxed the whole of the likeliest cluster in which the solute keeps its protons and ligands. Its vibrations are from one-sided differences of DFT's forces, less the potential's estimate of their anharmonic error. A solute X has the chemical potential of X(H₂O)₁₂, less that of (H₂O)₁₂ at a twelfth of the liquid's concentration. One minimum so stands for the liquid's many arrangements. Bound waters may come off as it relaxes, which leaves more than 12 outer ones, and those further ones are subtracted at water's own chemical potential. The solute's conformation isn't searched again among the waters, so it may keep an inner hydrogen bond that they would really open. A free ligand, or an ion with only water's ligands, usually has the mean of two or three independent searches. Any CCSD(T) value with outer waters is ωB97M-V's, plus what CCSD(T) changes in the reaction without them, in which each proton is for this counted as H₃O⁺ less H₂O. There is none if a species has another form among the waters.", "free_energies": "All methods share the terms for nuclear motion: a rigid rotor with B3LYP-D4's unscaled harmonic vibrations, from differences of its forces, with Grimme's free-rotor entropy for modes under about 100 cm⁻¹. Small imaginary wavenumbers, which waters' nearly free turns often give, count as real. The terms include the spin's multiplicity and the symmetry number, which for a complex and its clusters is that of its donors on the nearest ideal polyhedron, halved if it's chiral and its ligand isn't. A linear complex has the whole molecule's, if that is larger. Other forms, conformers and orbital degeneracy aren't counted. Solutes are at 1 mol/L, and water is the pure liquid.", "energies": "Final energies are single points by PySCF, in the def2-TZVPD basis with density fitting, in SMD's continuum of water at 25 °C, with SMD18's radii for Br and I and at least 2 Å for each metal. Elements past Kr have def2's scalar-relativistic core potentials, and there is no other relativity, no spin–orbit coupling and no counterpoise correction. The second continuum is C-PCM, with 1.2 times the van der Waals radii (1.32 Å for H, and at least 2.4 Å for metals) and no surface tensions. The values in a vacuum are on the same structures. There most ions with two or more negative charges don't bind their last electrons, which only the basis holds in. CCSD(T) is a composite estimate of its basis limit in a vacuum, with ωB97M-V's solvation energy added: Hartree–Fock in quadruple zeta, MP2's correlation extrapolated from triple and quadruple zeta (both by PySCF), and Psi4's DLPNO-CCSD(T) less its local MP2 in triple zeta, with its normal cut-offs, but for a tight one on pairs and looser ones on triples. The bases are jun-cc-pV(n+d)Z for H, B to F and Al to Cl, cc-pwCVnZ for the d block, and aug-cc-pwCVnZ less its highest diffuse shell for the heavier p block, with core potentials from Cu on. The d block's outer cores and the heavier p block's d shells are correlated, and other cores are frozen. On 14 small reactions of ours, the local approximation was 0.014 eV (0.6% of their mean size) from canonical CCSD(T) on average, and at most 0.04 eV (3%), and bound every complex a little too weakly. ωB97M-V was repeated in def2-QZVPPD, as a check of the basis. Psi4 repeated ωB97M-V as a second code, with PCMSolver's IEF-PCM on the same spheres, in the median of five tilings. It began from PySCF's orbitals in a small basis, and took from PySCF SMD's surface tensions and any core potentials' integrals.", "water": "With outer waters, a water molecule's chemical potential is the step from (H₂O)₁₂ to (H₂O)₁₃, by the means of about 16 searches of each. Without them, it's that of one molecule in the continuum, at 55.34 mol/L.", "properties": "Charges, spins and Wiberg's bond orders are of ωB97M-V's orbitals in SMD, in intrinsic atomic orbitals that are built on the free atoms' Hartree–Fock orbitals. The frontier levels are that calculation's too, where the lowest empty one is often a diffuse state, and the dipole is about the centre of mass.", "tests": "Of 464 species that were searched again with twice the starts, 13 came out over 14 kJ/mol lower with outer waters, which is 2.5 powers of ten in a constant, and 13 as much higher. The largest fall was 25 kJ/mol. Of 925 searches of outer waters on ions that had several, 1 ended over 25 kJ/mol above their middle one, or the lower of two. Such a stray is left out, but wouldn't be noticed in a complex with a ligand, which nearly always has only one. In 189 reactions with no outer waters, ωB97M-V/def2-QZVPPD was 2.9 kJ/mol from the main method on average (4.2% of their free energies' mean size). In 189 reactions with no outer waters, ωB97M-V by Psi4 was 0.9 kJ/mol from the main method on average (1.3% of their free energies' mean size).", "runs": "The runs below include those on rival forms, whose warnings needn't apply to the forms that are used."}, "results": [{"model": "with 12 outer waters", "equation": "[Ag(NH₃)₂]⁺ + NH₃ ⇌ [Ag(NH₃)₃]⁺", "known_error": "Against 553 binding constants that were measured, or follow from measured constants, ωB97M-V's values with 12 outer waters were 2.5 powers of ten off on average (50% of their mean size), with a mean error of +1.8. The other methods' average misses were: PBE0-D3(BJ) 3.3, r²SCAN-D4 2.9, CCSD(T) 2.5 (on 131). Between like-charged cases that differ only in the ion or the ligand, the 2741 changes were off by 67% of their measured mean size, and 92% of the 1754 of a power of ten or more had the right sign. Within one oxidation state, the 2708 changes were off by 67% of their measured mean size, and 92% of the 1736 of a power of ten or more had the right sign. The check of ωB97M-V, whose marks were 2 powers of ten, 50% and 85%, was missed. For the 270 with a ligand that we class, like this one, as binding by one donor, the mean error was +0.3, with a standard deviation of 1.9. For the 8 with this case's charges, the mean error was +0.3, with a standard deviation of 1.5. For the 23 with this ion, the mean error was +0.3, with a standard deviation of 2.7. For the 23 with this ligand, the mean error was +1.3, with a standard deviation of 1.1.", "scatter": "Independent searches of one solute's outer waters scatter by about 6 kJ/mol, which here is a standard deviation of about 1.5 in the value.", "log₁₀ K of binding": {"ωB97M-V": 1.8, "PBE0-D3(BJ)": 0.6, "r²SCAN-D4": 0.2, "CCSD(T)": 0.6}, "agreement": "The 4 methods agree in sign, and span 1.6, or 89% of ωB97M-V's value. They share the structures and the model of the water, whose errors aren't in that spread."}, {"model": "with no outer waters", "equation": "[Ag(NH₃)₂]⁺ + NH₃ ⇌ [Ag(NH₃)₃]⁺", "known_error": "Against 553 binding constants that were measured, or follow from measured constants, ωB97M-V's values with no outer waters were 9.3 powers of ten off on average (185% of their mean size), with a mean error of +9.3. The other methods' average misses were: PBE0-D3(BJ) 10.0, r²SCAN-D4 10.1, LC-ωPBE-D3(BJ) 10.4, CCSD(T) 9.1 (on 188). Between like-charged cases that differ only in the ion or the ligand, the 2741 changes were off by 121% of their measured mean size, and 93% of the 1754 of a power of ten or more had the right sign. Within one oxidation state, the 2708 changes were off by 120% of their measured mean size, and 93% of the 1736 of a power of ten or more had the right sign. The check of ωB97M-V, whose marks were 2 powers of ten, 50% and 85%, was missed. For the 270 with a ligand that we class, like this one, as binding by one donor, the mean error was +6.9, with a standard deviation of 5.1. For the 8 with this case's charges, the mean error was +3.2, with a standard deviation of 1.3. For the 23 with this ion, the mean error was +4.9, with a standard deviation of 3.1. For the 23 with this ligand, the mean error was +3.0, with a standard deviation of 1.5.", "log₁₀ K of binding": {"ωB97M-V": -1.2, "PBE0-D3(BJ)": -1.7, "r²SCAN-D4": -1.7, "LC-ωPBE-D3(BJ)": -1.4, "CCSD(T)": -2.4}, "agreement": "The 5 methods agree in sign, and span 1.2, or 100% of ωB97M-V's value. They share the structures and the model of the water, whose errors aren't in that spread.", "in_another_continuum": {"ωB97M-V in C-PCM": -0.5}, "repeats": {"ωB97M-V": -1.24, "ωB97M-V/def2-QZVPPD": -1.54, "ωB97M-V by Psi4": -1.23}}], "free_energy's_parts_kJ_per_mol": {"ωB97M-V energy in a vacuum": -59.7, "ωB97M-V SMD solvation": 41.7, "B3LYP-D4 nuclear motion, with spin and symmetry": 25.1, "total with no outer waters": 7.1, "ωB97M-V change to the model with outer waters": -17.3, "total with 12 outer waters": -10.2}, "species": [{"species": "[Ag(NH₃)₂]⁺", "spin": "singlet", "coordination_number": 2, "shape": "linear", "bonds_to_the_centre": [{"donor": "NH₃", "B3LYP-D4_lengths_Å": [2.134, 2.134], "ωB97M-V_bond_orders": [0.29, 0.29]}], "ωB97M-V_charges_e": {"Ag": 0.66, "NH₃, on average": 0.17}, "most_positive_proton": {"on": "N", "ωB97M-V_charge_e": 0.342, "B3LYP-D4_bond_length_Å": 1.024}, "ωB97M-V_levels_eV": {"highest filled": -9.878, "lowest empty": 0.776}, "ωB97M-V_dipole_D": 0.01, "ωB97M-V_SMD_solvation_energy_kJ_per_mol": -242.4, "CCSD_T1_diagnostic": 0.0111, "B3LYP-D4_zero_point_energy_kJ_per_mol": 199.5, "B3LYP-D4_symmetric_stretch_of_the_bonds_to_the_centre_cm⁻¹": 366, "symmetry_number": 6, "searched": {"relaxations by the learned potential": 352, "constitutions ranked by DFT": 9, "forms that DFT began to relax": 6}, "its_clusters_with_outer_waters": [{"hydrogen_bonds_given_to_the_outer_waters": 2, "hydrogen_bonds_taken_from_them": 0, "ωB97M-V_charge_on_them_e": 0.07, "B3LYP-D4_bonds_to_the_centre_Å": {"NH₃": [2.134, 2.135]}, "ωB97M-V_chemical_potential_less_that_with_no_outer_waters_kJ_per_mol": 31.5}]}, {"species": "NH₃", "spin": "singlet", "most_positive_proton": {"on": "N", "ωB97M-V_charge_e": 0.304, "B3LYP-D4_bond_length_Å": 1.023}, "ωB97M-V_most_negative_donor's_charge_e": -0.91, "ωB97M-V_levels_eV": {"highest filled": -10.225, "lowest empty": 1.528}, "ωB97M-V_dipole_D": 2.06, "ωB97M-V_SMD_solvation_energy_kJ_per_mol": -13.8, "CCSD_T1_diagnostic": 0.0081, "B3LYP-D4_zero_point_energy_kJ_per_mol": 88.7, "symmetry_number": 3, "searched": {"relaxations by the learned potential": 88, "constitutions ranked by DFT": 1, "forms that DFT began to relax": 1}, "its_clusters_with_outer_waters": [{"hydrogen_bonds_given_to_the_outer_waters": 0, "hydrogen_bonds_taken_from_them": 1, "ωB97M-V_charge_on_them_e": -0.11, "ωB97M-V_chemical_potential_less_that_with_no_outer_waters_kJ_per_mol": 13.4}, {"hydrogen_bonds_given_to_the_outer_waters": 0, "hydrogen_bonds_taken_from_them": 1, "ωB97M-V_charge_on_them_e": -0.12, "ωB97M-V_chemical_potential_less_that_with_no_outer_waters_kJ_per_mol": 7.4}, {"hydrogen_bonds_given_to_the_outer_waters": 1, "hydrogen_bonds_taken_from_them": 1, "ωB97M-V_charge_on_them_e": -0.1, "ωB97M-V_chemical_potential_less_that_with_no_outer_waters_kJ_per_mol": 12.0}]}, {"species": "[Ag(NH₃)₃]⁺", "spin": "singlet", "coordination_number": 3, "shape": "distorted T-shaped", "bonds_to_the_centre": [{"donor": "NH₃", "B3LYP-D4_lengths_Å": [2.217, 2.219, 2.493], "ωB97M-V_bond_orders": [0.24, 0.24, 0.1]}], "ωB97M-V_charges_e": {"Ag": 0.67, "NH₃, on average": 0.11}, "most_positive_proton": {"on": "N", "ωB97M-V_charge_e": 0.333, "B3LYP-D4_bond_length_Å": 1.023}, "ωB97M-V_levels_eV": {"highest filled": -8.974, "lowest empty": 0.741}, "ωB97M-V_dipole_D": 1.23, "ωB97M-V_SMD_solvation_energy_kJ_per_mol": -214.6, "CCSD_T1_diagnostic": 0.0103, "B3LYP-D4_zero_point_energy_kJ_per_mol": 292.0, "B3LYP-D4_symmetric_stretch_of_the_bonds_to_the_centre_cm⁻¹": 312, "symmetry_number": 2, "searched": {"relaxations by the learned potential": 352, "constitutions ranked by DFT": 7, "forms that DFT began to relax": 8}, "B3LYP-D4_harmonic_wavenumbers_cm⁻¹": "31 41 48 55 68 90 189 312 336 344 369 521 532 544 544 1082 1164 1167 1587 1587 1588 1588 1589 1590 3460 3464 3464 3571 3571 3577 3577 3579 3582", "B3LYP-D4_atoms_Å": "Ag 0.000 0.000 0.000; N -1.410 1.610 -0.581; H -2.260 1.581 -0.012; H -0.991 2.532 -0.438; H -1.704 1.566 -1.559; N 0.459 0.500 2.399; H 0.078 1.400 2.699; H 0.050 -0.211 3.009; H 1.460 0.519 2.601; N 1.249 -1.807 -0.314; H 2.231 -1.619 -0.097; H 1.220 -2.167 -1.270; H 0.953 -2.570 0.300", "its_clusters_with_outer_waters": [{"hydrogen_bonds_given_to_the_outer_waters": 4, "hydrogen_bonds_taken_from_them": 0, "ωB97M-V_charge_on_them_e": 0.15, "B3LYP-D4_bonds_to_the_centre_Å": {"NH₃": [2.183, 2.199, 2.528]}, "ωB97M-V_chemical_potential_less_that_with_no_outer_waters_kJ_per_mol": 25.2}], "the_first_cluster's_B3LYP-D4_atoms_Å": "Ag 0.000 0.000 0.000; N -1.983 0.710 0.573; H -2.229 0.270 1.466; H -1.953 1.725 0.720; H -2.729 0.511 -0.095; N 1.610 1.724 0.908; H 2.025 2.235 0.128; H 1.222 2.412 1.551; H 2.368 1.246 1.396; N 1.687 -1.199 -0.743; H 2.262 -1.435 0.071; H 2.264 -0.611 -1.358; H 1.470 -2.064 -1.240; O -0.771 1.392 4.804; H -1.267 1.663 5.591; H 0.052 0.959 5.145; O 2.859 3.576 3.568; H 3.237 3.883 2.729; H 3.146 2.635 3.641; O -1.317 3.663 1.034; H -0.755 3.659 1.853; H -1.902 4.429 1.124; O 3.599 0.936 3.931; H 3.492 0.246 3.225; H 4.501 0.830 4.269; O 2.252 3.324 -2.068; H 1.291 3.338 -1.828; H 2.680 3.934 -1.449; O 1.522 0.088 5.488; H 2.335 0.436 5.044; H 1.772 -0.112 6.402; O 3.367 0.810 -2.298; H 2.987 1.713 -2.174; H 4.228 0.844 -1.856; O 3.055 -1.023 2.099; H 2.192 -1.304 2.499; H 3.648 -1.778 2.228; O -0.414 3.250 -1.519; H -0.904 3.882 -2.065; H -0.702 3.432 -0.591; O 0.087 3.604 3.344; H 1.070 3.609 3.419; H -0.212 2.827 3.869; O 0.779 -1.699 3.455; H -0.138 -1.405 3.259; H 1.019 -1.185 4.257; O -1.826 -0.640 3.271; H -1.556 0.104 3.863; H -2.452 -1.165 3.792"}], "run_times": ["a search by a learned potential (OrbMol-v2, with a cheap continuum), with single points by B3LYP-D4 in C-PCM water in PySCF, 4 runs (3 to 16 atoms): 18 to 119 s each on 8 vCPUs (AMD EPYC, Intel Xeon).", "relaxation of the likeliest forms by B3LYP-D4 in C-PCM water, in PySCF, 4 runs (3 to 16 atoms): 17 to 346 s each on 4 vCPUs (AMD EPYC).", "a search by a learned potential (OrbMol-v2, with a cheap continuum), with single points and forces by B3LYP-D4 in C-PCM water in PySCF, 2 runs (15 to 19 atoms): 130 to 166 s each on 8 vCPUs (AMD EPYC).", "vibrations by B3LYP-D4 in C-PCM water, in PySCF, 4 runs (3 to 13 atoms): 5 to 329 s each on 4 vCPUs (AMD EPYC).", "def2-TZVPD single points in PySCF, in four functionals in SMD water, and in ωB97M-V also in C-PCM and a vacuum, 6 runs (3 to 13 atoms): 11 to 133 s each on 4 vCPUs (AMD EPYC).", "a search for forms with more bound waters by a learned potential (OrbMol-v2, with a cheap continuum), with single points by B3LYP-D4 in C-PCM water in PySCF, 2 runs (15 to 16 atoms): 28 to 29 s each on 8 vCPUs (AMD EPYC, Intel Xeon).", "a search of outer waters by a learned potential (OrbMol-v2, with a cheap continuum), 7 runs (40 to 52 atoms): 514 to 890 s each on 32 vCPUs (AMD EPYC).", "relaxation with outer waters by B3LYP-D4 in C-PCM water, in PySCF, 7 runs (40 to 52 atoms): 252 to 893 s each on 16 vCPUs (AMD EPYC).", "def2-TZVPD single points in PySCF, in three functionals in SMD water, 4 runs (45 to 52 atoms): 534 to 841 s each on 16 vCPUs (AMD EPYC, Intel Xeon).", "vibrations with outer waters by B3LYP-D4 in C-PCM water, in PySCF, 6 runs (40 to 49 atoms): 763 to 1,847 s each on 32 vCPUs (AMD EPYC, Intel Xeon).", "def2-TZVPD single points in PySCF, in three functionals in SMD water, 3 runs (40 atoms): 663 to 699 s each on 8 vCPUs (AMD EPYC).", "relaxation of the likeliest forms by B3LYP-D4 in C-PCM water, in PySCF (19 atoms): 123 s on 8 vCPUs (AMD EPYC).", "ωB97M-V/def2-QZVPPD single point in SMD water, in PySCF, 4 runs (3 to 13 atoms): 8 to 73 s each on 4 vCPUs (AMD EPYC)."]}